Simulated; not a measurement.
{"formula": "CrPt", "space_group": "P4/mmm", "property": "orbital make-up of the electronic states", "method": {"name": "r²SCAN, with Löwdin's projections of the states", "program": "our DFT code", "known_error": "In our tests on 61 crystals, our DFT code and VASP agreed within 0.05 eV on a centre and 1 point on a share nine times in ten, but another choice of orbitals often changes a share by 10 to 60% of itself, and typically moves a centre by 0.1 eV, or by 0.3 for an early metal's d and 0.7 for a metal's p."}, "notes": ["Our DFT code projects the states on free atoms' orbitals, made orthogonal by Löwdin's method, and our own script averages over energy, so counts and shares are approximate.", "A shell's centre is the mean energy of the middle 80% of its filled states, over all its element's atoms, and its marks are the means around their 10% and 90% points. Its count includes its share of the bonds, so a formally empty shell has one too.", "Energies are from the Fermi level, and states are counted down to −12 eV, or −17 for Cr 3d. A shell may have gaps between its marks, so its centre is a mean and needn't be a level. Weight in a distant band can pull a mark far out, and the centre too.", "Densities of states are of both spins, and are converged to about 5%, except beside narrow peaks and in dips. Those at the Fermi level are averaged over about 0.1 eV, so beside a steep edge they take in its tail.", "The rest of the states lies in shells that aren't named, such as most elements' outer s, or in no orbital, as between the atoms. Most metals' empty p shells aren't projected on, so their neighbours' counts and shares take in part of that weight.", "These states are calculated without spin–orbit coupling, which would split Pt 5d.", "The remaining notes are on the crystal's structure and ground state.", "r²SCAN can give a metal moments that are too large, or that the real one lacks, and can choose the wrong order.", "r²SCAN's large moments on Cr made several metals' volumes over 5% too large in our tests."], "caution": "The crystal's structure or ground state is in some doubt; see the notes after the results.", "values": {"filled_shells": {"Cr 3d": {"electrons_per_atom": 4.9, "centre_eV": -2.0, "lower_mark_eV": -5.0, "upper_mark_eV": -0.6}, "Pt 5d": {"electrons_per_atom": 8.9, "centre_eV": -3.91, "lower_mark_eV": -5.8, "upper_mark_eV": -1.5}}, "states_at_the_fermi_level_per_eV_per_atom": 0.55, "mean_states_per_eV_per_atom_in_ranges_from_the_fermi_level": {"−1.5 to 0 eV": 1.2, "−0.3 to 0 eV": 0.63, "0 to 0.3 eV": 0.63, "0 to 1.5 eV": 0.35}, "shares_at_the_fermi_level_percent": {"Cr 3d": 54, "Pt 5d": 33, "the rest": 13}, "states_at_the_fermi_level_per_eV_per_atom_of_its_element": {"Cr 3d": 0.59, "Pt 5d": 0.37}}, "structure": {"cell": {"a": 2.739, "c": 3.808}, "sites": [["Cr", "1a", 0, 0, 0], ["Pt", "1d", 0.5, 0.5, 0.5]], "relaxed_in": "r²SCAN", "starting_structure": "a calculated one from the Materials Project"}, "ground_state": {"method": "r²SCAN", "program": "our DFT code", "energy_above_hull_meV_per_atom": 0, "magnetic_order": "antiferromagnetic"}, "notes_on_the_results": {"notes": ["Within 1.5 eV of the Fermi level the density of states, per eV and atom and averaged over about 0.1 eV, is highest (2.08) at −1.15 eV. It stays above half of that from −1.88 to −0.88 eV, which reaches beyond those 1.5 eV. Within 1.5 eV of the Fermi level it is lowest (0.056) at +1.15 eV.", "The remaining notes are on the crystal's structure and ground state.", "Learned potentials relaxed some other structures of this formula and put them higher, and DFT didn't calculate them, so one may still be lower."]}, "run_times": {"this_property": ["Our DFT code, r²SCAN single point with density of states (4 atoms, 9×9×9 k-mesh, 17×17×17 k-mesh for the density of states, spin-polarised): 24 s on 4 vCPUs (AMD EPYC)."]}}